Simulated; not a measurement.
{"material": "amorphous Ti₈₃Zr₁₇ oxide", "nominal_atomic_percent": {"O": 66.67, "Ti": 27.67, "Zr": 5.67}, "how_its_cells_were_made": "The learned potential PET-MAD-S 1.6 cooled 6 melts of about 101 atoms (starting temperature 3000 to 3400 K) at 65 to 74 K/ps, with its pressure corrected to DFT's, to 45% of their starting temperature, and then to 300 K in a few ps. VASP, in r²SCAN+rVV10 without spin, then relaxed each glass's atoms and volume at 0 K. Springs kept the hot anions from pairing. So fast a quench leaves more disorder than a real glass has, and the composition may really crystallise or unmix.", "cell": "Number 3 of 6. One cell's values scatter about the glass's.", "atoms_in_the_cell": {"O": 66, "Ti": 28, "Zr": 5}, "structure": {"method": "A learned potential's quench, last relaxed in r²SCAN+rVV10 by our DFT code.", "cubic_cell_side_angstrom": 10.328, "positions_angstrom": {"O": [[5.36, 2.93, 9.69], [2.67, 2.12, 3.75], [2.83, 2.14, 9.21], [1.4, 0.56, 6.16], [8.11, 3.25, 2.06], [3.66, 4.48, 8.22], [7.58, 9.68, 0.05], [5.57, 3.14, 6.61], [8.7, 2.57, 7.14], [7.6, 8.28, 4.77], [3.22, 8.52, 7.33], [5.46, 6.5, 8.23], [8.58, 9.84, 8.06], [6.96, 2.72, 4.55], [3.85, 5.88, 6.21], [7.36, 6.01, 3.07], [10.29, 8.84, 5.61], [4.42, 3.82, 4.22], [8.57, 7.24, 9.83], [4.43, 5.24, 0.37], [3.82, 1.1, 7.24], [1.72, 5.43, 2.95], [10.06, 0.46, 0.5], [7.15, 5.25, 10.32], [5.1, 1.39, 3.31], [8.65, 4.59, 5.12], [6.99, 10.08, 3.04], [6.33, 0.92, 8.12], [1.78, 5.27, 0.04], [1.48, 6.49, 7.61], [9.74, 5.74, 1.72], [3.6, 7.7, 9.94], [5.88, 0.37, 5.49], [2.04, 7.66, 5.0], [0.37, 3.07, 2.34], [8.86, 6.7, 6.82], [4.74, 0.02, 10.26], [0.76, 10.11, 3.62], [4.51, 6.21, 3.05], [2.2, 0.61, 1.48], [4.82, 8.05, 4.88], [8.87, 8.29, 2.0], [0.4, 1.25, 8.26], [9.72, 6.72, 4.35], [0.24, 2.82, 4.8], [1.14, 3.61, 7.81], [8.34, 2.71, 9.93], [6.16, 8.61, 7.2], [6.29, 7.58, 0.95], [8.61, 0.29, 5.65], [0.88, 7.87, 0.1], [7.1, 4.7, 7.63], [1.03, 5.28, 5.49], [9.04, 1.1, 2.91], [9.56, 4.87, 8.82], [6.28, 5.55, 5.39], [4.7, 9.25, 2.26], [0.46, 2.77, 10.27], [3.5, 10.21, 4.63], [2.31, 7.74, 2.25], [3.08, 3.09, 1.2], [0.4, 8.77, 8.04], [2.19, 9.88, 9.49], [5.71, 3.78, 2.11], [6.61, 1.48, 1.2], [2.8, 3.1, 6.12]], "Ti": [[9.95, 10.29, 6.9], [9.77, 3.02, 8.62], [6.75, 3.48, 0.48], [2.19, 4.83, 6.86], [5.18, 6.7, 10.08], [5.18, 4.86, 7.18], [5.72, 5.05, 3.57], [7.18, 1.79, 3.01], [1.86, 9.53, 4.97], [4.04, 2.79, 2.67], [0.86, 1.78, 3.55], [0.27, 7.01, 6.13], [3.14, 4.1, 10.04], [7.56, 3.52, 6.14], [4.66, 7.67, 6.67], [2.1, 1.92, 7.38], [2.85, 6.68, 3.63], [9.41, 2.21, 1.14], [6.26, 9.99, 1.11], [5.25, 9.61, 4.04], [1.99, 8.08, 8.67], [1.05, 6.37, 1.25], [8.0, 6.8, 1.42], [7.03, 10.13, 6.9], [7.92, 6.54, 4.98], [4.79, 1.34, 8.92], [8.21, 5.89, 8.57], [1.49, 1.13, 10.23]], "Zr": [[10.2, 4.62, 3.78], [9.42, 9.08, 9.85], [8.99, 9.45, 3.77], [3.13, 9.23, 0.98], [4.43, 1.95, 5.35]]}}, "density": {"method": "The volume that VASP's r²SCAN+rVV10 gave after the learned potential's quench.", "known_error": "It was 4% from the measured density (root mean square) in 45 oxide glasses and dense films.", "g_per_cm3": 4.3}, "thermal_conductivity": {"method": "Calculated by the harmonic theory of Allen and Feldman, in r²SCAN+rVV10 without spin, by our plane-wave PAW DFT code. That relaxed the cell's atoms again at its volume, to 0.003 eV/Å, and found its force constants by perturbation theory, at 500 eV and Γ. They were interpolated to 4×4×4 wavevectors, with the long-ranged forces of the Born charges. A mode's diffusivity sums its couplings to the others by the heat flux, and we gave that sum's delta function a Gaussian's standard deviation of 1.2 meV, which is four spacings of the lower half of the modes. The modes have Bose–Einstein statistics, and the structure is frozen at every temperature. Anharmonicity, the long free paths of sound waves, any electrons' heat and a film's interfaces are left out.", "known_error": "It usually reads low, and it failed its check on films. For about 55 bulk oxide glasses at room temperature, it gave a median 0.8 of the measured value, and 0.65 to 1.1 for eight in ten. About a quarter of those were measured as diffusivities, which we multiplied by our own heat capacities. For 19 oxide and nitride films the median was 0.8 too, but that range was 0.5 to 1.6, and it predicted the changes between one laboratory's films no better than assuming none. In–Zn and In–Ga–Zn oxides read 0.45 to 0.75, and no oxide of Hf or Zr could be checked. Other temperatures are nearly unchecked, and the cold values can be much lower still, as Si₃N₄'s was at 100 K.", "cautions": ["Some of these results are doubtful; see the notes after them."], "at_300_k_w_per_m_k": 1.19, "along_x_y_and_z_at_300_k_w_per_m_k": [1.28, 1.14, 1.15], "by_temperature_w_per_m_k": {"100 K": 0.537, "150 K": 0.785, "200 K": 0.966, "250 K": 1.1, "300 K": 1.19, "400 K": 1.31, "500 K": 1.37, "600 K": 1.41}, "notes_on_the_results": {"cautions": ["In this cell, some interpolated modes away from Γ are imaginary, and are left out."]}}, "dielectric_response": {"method": "Perturbation theory in r²SCAN+rVV10 by our DFT code, on a shifted 2×2×2 mesh, with the ions' part from the harmonic modes at Γ. One soft mode can dominate that part in a cell.", "known_error": "These weren't themselves checked against measurements. In 356 oxide cells both constants were a median 2% above those of a method in VASP, whose static constant erred by about 25% against measured oxides. That one was 1.6 to 1.8 times too high for five of nine films with much La or Zr, and only 0.4 to 0.6 of the four highest measured constants, those of Nb₂O₅, SrTa₂O₆, LaLuO₃ and a bismuth borate.", "electronic_dielectric_constant": 5.63, "static_dielectric_constant": 34.2, "mean_born_charges_e": {"O": -2.68, "Ti": 5.3, "Zr": 5.72}}, "run_times": ["r²SCAN+rVV10 relaxation, perturbation theory with a field and Allen–Feldman sums in our DFT code (99 atoms): 461 s on 16 vCPUs (AMD EPYC)."]}